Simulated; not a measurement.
{"film": "amorphous InGaZnO₄ of low density (4.75 g/cm³)", "defect": "one added H", "series": "Added H atoms in amorphous InGaZnO₄ of low density (4.75 g/cm³), from site to site", "method": "Plane-wave PAW DFT in our DFT code, at the one k-point (¼, ¼, ¼) and at the film's own fixed lattice. r²SCAN found the structures, with the middle of a smooth cutoff at 330 eV in the searches and then at 540 eV. HSE06, DD-PBE0 and HISS are single points at those structures, at 510 eV. DD-PBE0 has 1/ε∞ = 0.337 of exact exchange, by the film's calculated ε∞, and HISS is a double range-separated hybrid. An even number of electrons was relaxed without spin, and then tested for a lower magnetic state in r²SCAN, but in the hybrids only at saddles with a narrow gap. \"HSE06, relaxed\" is no single point, but has each structure converged again in HSE06. At each charge DFT relaxed starting structures about the site, and for a full shell that stayed there a learned potential proposed more. The lowest form at the site was taken, which needn't be the lowest in the cell. Where hops were searched, it then settled, step by step, into any lower minimum that it reaches with its electrons kept, either over less than 0.2 eV or, if that minimum is no hop away, by a way no higher than its lowest hop. Values are for the settled form unless they say otherwise. H was searched throughout one sphere, of radius 3.5 Å about an O, so its forms lie at different places. At +1 it's a hydroxyl. At −1 it was searched as H⁻ on metal, and separately as a hydroxyl beside two electrons that metals trap within 4.2 Å of the H, and a level takes the lower of those in each method unless it says otherwise. That second search mostly began by drawing two metals together as the O between them made way. It had no learned potential, hops or settling, so how fast its form arises is unknown, and charge 0 wasn't started from it. A formation energy has the Fermi level at the conduction edge, counts O from ½O₂ and H from ½H₂ at rest, and has Kumagai and Oba's correction for a charge's images. A level (q/q′) is the Fermi level at which those charges tie. Levels are counted from the same method's conduction edge in the perfect cell, with its atoms at rest, so a negative one is in the gap and a positive one in the band. That edge is at Γ, from a 2×2×2 mesh. Electrons that spread over more than a quarter of the atoms are the band's, and give no value. Atoms' shares and charges, lengths and harmonic wavenumbers are r²SCAN's. A free energy adds the ideal gas and three modes for each atom that comes or goes, and no other change in the film's vibrations or edges. To see whether the glass itself had relaxed, each full shell's form was undone, with any missing O put back in the best of up to 25 holes. A form one hop away wasn't, and may include such a gain. It's the end of one of the lowest few hops, and others may end lower. In, Ga and Zn count as bonded to O within 2.65, 2.35 and 2.5 Å, and to H within 2.45, 2.2 and 2.25. A bond to O is broken or made if it passes that by 0.15 Å on both sides. Coordinates are in Å from the O, the vacant site, the H or the middle of two H.", "film's_making": "The film is modelled by 8 cubic, periodic and stoichiometric cells of 168 atoms, with no surface and no hydrogen of their own. A learned potential cooled each from a melt, at 10 K/ps from 1,900 to 700 K, in a swollen box that it then released, which left it less dense, with wider voids. r²SCAN relaxed the cells to zero pressure, though a cube keeps a shear stress of about 1 GPa, and aged them: it put a vacancy (neutral, and +2) or a proton at each O, or a hydride beside each metal atom, relaxed, undid that and relaxed again, and kept any form that was over 0.04 eV lower with no O–O or metal–metal bond. A wider search can still find lower ones. A sputtered or ALD film isn't made so, and its structure may differ.", "known_errors": "At 34 sites r²SCAN's search was repeated with twice the effort and another seed. Of their 60 forms, 49 kept their energy within 0.05 eV. Seven came out lower, by up to 0.4 eV (about 30% of r²SCAN's gap), and four higher, by up to 0.75. Forms in five compositions were relaxed again in cells eight times as large, in r²SCAN at the lower cutoff and with no new search. Some bare vacancies then gave their electrons to the band, and fell by 0.4 to 1.5 eV (30% of r²SCAN's gap or more), so the small cell can hold forms that a film wouldn't. They were all three neutral ones whose filled level lay within 0.3 eV of the conduction edge, three of 13 from there to 0.7, and seven of nine at +1 within 0.6, but none of 13 deeper forms. With electrons kept at the defect, 39 levels moved by 0.05 eV (root mean square; 4% of that gap), and 81 formation energies by 0.06, but 20 others, in which more than five atoms move over 0.5 Å, by 0.18 (15%). At the same structures, 16 r²SCAN levels differed in VASP by 0.04 eV, and 40 formation energies by 0.07 (root mean squares; 3 and 5% of the gap). From each method's conduction edge, 29 levels lay on average 0.57 eV higher in r²SCAN than in the RPA with G₀W₀'s edge, and 0.40 higher in HSE06 (19 and 14% of G₀W₀'s gap). DD-PBE0's and HISS's differed from the RPA's by 2 and 5% of it (root mean squares), though their gaps are 17% wider. Those tests were made before the hydroxyl was searched at −1. With about twice the starts its energy stayed within 0.05 eV at 17 of 24 sites, fell at six, by up to 0.3 eV (about 25% of r²SCAN's gap), and rose at one, by 0.4. A site then also starts from the whole cell's other minima, which lowered about one in eight, by a median of 0.3 eV and up to 1.2. Others may be missed by as much. In cells eight times as large, 20 forms with two electrons trapped beside one H were relaxed again too. Five of the nine whose filled level lay over r²SCAN's conduction edge or within 0.3 eV of it gave them to the band, but none of 11 deeper ones. With their electrons kept, their levels moved by 0.05 eV (root mean square; 3% of r²SCAN's gap). With the hydroxyl, 13 r²SCAN levels differed in VASP by 0.02 eV (2% of the gap), and 11 lay on average 0.57 eV over the RPA's, HSE06's 0.36 over, DD-PBE0's 0.04 under and HISS's 0.06 over (19, 12, 1 and 2% of G₀W₀'s gap). The correction for images puts its whole charge at the H, which by a model of two point charges lowers its level by about 0.02 eV.", "lab_check": "We found no measured thermodynamic level or formation energy of this defect in an amorphous film, so those and their trends with composition are unchecked. r²SCAN and HSE06 make H a shallow donor in crystalline ZnO, In₂O₃ and β-Ga₂O₃, as H or muonium is observed to be, while DD-PBE0 and HISS put its (+1/−1) level 0.3 eV under β-Ga₂O₃'s conduction edge. In dense amorphous InGaZnO₄ each method makes the lowest H⁺ stabler than the lowest H⁻ up to the conduction edge, in all eight cells, and in HSE06 no neutral atom was stable at any of 58 sites, as measured carriers and muons imply. A hydroxyl beside two trapped electrons, which was searched after that check, is stabler than the cell's lowest H⁺ at the edge in one of them in DD-PBE0 and HISS, and in none in r²SCAN or HSE06. With no bar set, H⁻'s filled level there (at the 50 or so sites where it stood out from the valence band) was on average 27% shallower in HSE06 than a measured state that grows with H but may be OH's, and 3 to 6% deeper in HISS and DD-PBE0. Five of hydrogen's harmonic wavenumbers in crystalline ZnO and In₂O₃ were 5.3% from measured ones in r²SCAN (root mean square, with the stretches' anharmonicity taken out), which just misses our bar of 5%. HSE06's gap of amorphous InGaZnO₄ is 21% under measured ones, and DD-PBE0's and HISS's are 8 to 9% over.", "cell": {"atoms": "In24 Ga24 Zn24 O96", "side_Å": 13.91, "film's_density_g/cm³": 4.75}, "site": "cell 2, site 107, an O that was chosen at random, apart from its cell's others", "cell's_gap_eV": {"r²SCAN": 1.58, "HSE06": 2.71, "DD-PBE0": 4.26, "HISS": 3.59, "HSE06, relaxed": 2.72}, "calculated_static_permittivity_in_the_correction": 8.0, "charges": [{"charge": "+1", "starting_structures": "49, of which 10 went to another place or bonding", "hydrogen_is": "a hydroxyl", "hydrogen": [{"nearest_O_Å": 0.975, "next_O_Å": 2.14, "between_those_O_Å": 2.81, "nearest_O's_metals": "Zn at 2.09 Å (4 O), Zn at 2.11 Å (4 O), In at 2.26 Å (6 O)", "Bader_charge_e": 0.6}], "from_the_chosen_site_Å": 2.71, "film's_change": {"furthest_move": "O by 0.70 Å", "move_over_0.5_Å": "1 O and 1 Zn", "bonds_made": "1 Zn–O"}, "atoms_within_3.5_Å_xyz": "H 0.00 0.00 0.00; O 0.40 0.08 -0.89; O 0.62 -1.41 1.49; Zn -1.28 -0.58 -1.98; In 1.86 -1.59 -0.43; Zn 1.74 1.68 -0.83; O -2.22 -1.23 -0.49; O 3.14 -0.10 0.28; O 0.33 -3.15 -0.62; Ga -0.22 -3.05 1.13; O 0.56 2.86 -1.79", "H's_wavenumbers_cm⁻¹": [3601, 940, 849], "formation_energy_eV": {"r²SCAN": -0.96, "HSE06": -0.75, "DD-PBE0": -0.12, "HISS": -0.39, "HSE06, relaxed": -0.72}, "of_which_the_images'_correction_in_r²SCAN_eV": 0.15, "to_add_for_a_free_energy_eV": {"for its H, against 0.05 bar of H₂": {"100 °C": 0.45}}}, {"charge": "0", "searched_without": "any start from the hydroxyl beside trapped electrons, which with one electron may be a form too, and the lowest", "starting_structures": "2, of which 1 gave electrons to the conduction band", "hydrogen_is": "H on metal", "hydrogen": [{"nearest_O_Å": 2.478, "its_metals": "Zn at 1.65 Å (3 O), In at 2.08 Å (5 O)", "Bader_charge_e": -0.25}], "from_the_chosen_site_Å": 2.67, "film's_change": {"furthest_move": "O by 0.91 Å", "move_over_0.5_Å": "1 O", "bonds_broken": "1 In–O"}, "formation_energy_eV": {"r²SCAN": 1.71, "HSE06": 2.06, "DD-PBE0": 2.21, "HISS": 2.24}}, {"charge": "−1", "searched_as": "H⁻ on metal", "starting_structures": "45, of which 6 went to another place or bonding", "hydrogen_is": "H on metal", "hydrogen": [{"nearest_O_Å": 2.695, "its_metals": "Zn at 1.68 Å (3 O), In at 1.90 Å (5 O)", "Bader_charge_e": -0.44}], "from_the_chosen_site_Å": 2.72, "film's_change": {"furthest_move": "O by 1.12 Å", "move_over_0.5_Å": "2 O", "bonds_broken": "1 In–O"}, "atoms_within_3.5_Å_xyz": "H 0.00 0.00 0.00; Zn 0.69 -1.53 -0.04; In 0.47 1.35 -1.26; O -1.69 1.17 -1.74; O 2.53 -1.14 0.28; O -0.38 -2.55 1.17; O 0.33 -0.19 -2.91; O 2.30 1.77 -0.47; O -0.57 3.27 -0.10; O -3.19 -0.93 0.59; In -2.02 -1.76 2.11; O 0.74 -2.97 -1.54; Zn 3.39 0.54 0.52; Ga -1.48 0.05 -3.17", "H's_wavenumbers_cm⁻¹": [1501, 956, 598], "highest_filled_Kohn–Sham_level_with_over_8%_on_H,_where_near_or_over_the_valence_edge_eV": {"r²SCAN": -1.0, "HSE06": -1.99, "DD-PBE0": -3.47, "HISS": -2.75, "HSE06, relaxed": -2.01}, "formation_energy_eV": {"r²SCAN": 0.63, "HSE06": 0.4, "DD-PBE0": -0.2, "HISS": 0.1, "HSE06, relaxed": 0.38}, "of_which_the_images'_correction_in_r²SCAN_eV": 0.15, "a_lower_form_one_hop_away": {"hop": "from H on metal to a hydroxyl", "barrier_in_r²SCAN_eV": 1.25, "formation_energy_eV": {"r²SCAN": 0.44, "HSE06": 0.22, "DD-PBE0": -0.22, "HISS": 0.16, "HSE06, relaxed": 0.16}}, "to_add_for_a_free_energy_eV": {"for its H, against 0.05 bar of H₂": {"100 °C": 0.3}}}, {"charge": "−1", "searched_as": "a hydroxyl beside two trapped electrons", "starting_structures": "97, of which 12 trapped their charge elsewhere in the film, 16 went to another place or bonding and 32 gave electrons to the conduction band", "hydrogen_is": "a hydroxyl", "hydrogen": [{"nearest_O_Å": 0.989, "next_O_Å": 1.72, "between_those_O_Å": 2.71, "nearest_O's_metals": "Zn at 1.90 Å (4 O), In at 2.15 Å (5 O)", "Bader_charge_e": 0.63}], "trapped_electrons": {"of_the_highest_filled_level": "In with 3 O has 43% (and gains 0.90 e)"}, "from_the_chosen_site_Å": 2.11, "film's_change": {"furthest_move": "In by 1.73 Å", "move_over_0.5_Å": "1 In", "bonds_broken": "2 In–O"}, "atoms_within_3.5_Å_xyz": "H 0.00 0.00 0.00; O -0.86 0.44 -0.20; O 1.48 -0.74 0.48; Zn -2.40 -0.56 -0.71; In -1.82 1.62 1.32; In 1.57 0.45 2.33; Zn 1.00 -2.63 0.49; O 0.96 2.11 -1.76; O -0.53 0.98 2.82; Zn 3.05 -0.48 -0.48; O -0.51 -2.59 1.83", "H's_wavenumbers_cm⁻¹": [3200, 1104, 824], "trapped_electrons'_Kohn–Sham_level_eV": {"r²SCAN": 0.28, "HSE06": 0.05, "DD-PBE0": -0.92, "HISS": -0.08, "HSE06, relaxed": -0.13}, "formation_energy_eV": {"r²SCAN": 0.32, "HSE06": 0.16, "DD-PBE0": -0.19, "HISS": 0.2, "HSE06, relaxed": 0.1}, "of_which_the_images'_correction_in_r²SCAN_eV": 0.15, "to_add_for_a_free_energy_eV": {"for its H, against 0.05 bar of H₂": {"100 °C": 0.44}}, "relaxed_at_+1,_in_r²SCAN_at_the_lower_cutoff": {"over_the_form_given_at_+1_eV": 0.01, "film's_furthest_atom_from_its_first_place_Å": 0.21}}], "level_(+1/−1)_from_the_conduction_edge_eV": {"r²SCAN": 0.64, "HSE06": 0.45, "DD-PBE0": -0.04, "HISS": 0.25, "HSE06, relaxed": 0.41}, "that_level_with_each_form_at_−1_eV": {"searched as H⁻ on metal": {"r²SCAN": 0.79, "HSE06": 0.58, "DD-PBE0": -0.04, "HISS": 0.25, "HSE06, relaxed": 0.55}, "searched as a hydroxyl beside two trapped electrons": {"r²SCAN": 0.64, "HSE06": 0.45, "DD-PBE0": -0.04, "HISS": 0.3, "HSE06, relaxed": 0.41}}, "that_level_with_the_lower_forms_one_hop_away_eV": {"r²SCAN": 0.64, "HSE06": 0.45, "DD-PBE0": -0.05, "HISS": 0.28, "HSE06, relaxed": 0.41}, "stable_charge_at_the_conduction_edge,_before_any_hop": {"r²SCAN": "+1", "HSE06": "+1", "DD-PBE0": "−1", "HISS": "+1", "HSE06, relaxed": "+1"}, "those_methods_agree_on_it": false, "notes": ["At charge 0, in relaxed HSE06, the electrons lie in the conduction band, so there is no value.", "At charge 0, the program warns of gap_may_close in relaxed HSE06.", "At charge 0, relaxing in HSE06 led to another structure, with a move of 2.9 Å, so that has no value.", "In the first form at −1, the film doesn't go back once the defect is undone, but in r²SCAN stays 0.06 eV over where it began.", "In the second form at −1, in r²SCAN, HSE06, HISS and relaxed HSE06, the highest filled level lies over the conduction edge or within 0.3 eV of it, so in a larger cell the band may take its electrons.", "In the second form at −1, a start whose charge was trapped further off, and so doesn't count as this defect's, lay 0.3 eV lower in the search."], "note_on_the_runs": "A run of rough relaxations has up to four, with the time of all and the steps of the longest.", "run_times": ["rough r²SCAN relaxations of a search, in our DFT code, 29 runs (168 to 169 atoms): 68 to 576 s each on 8 vCPUs (AMD EPYC).", "relaxations with a learned potential, and not DFT, 2 runs (169 atoms): 5 to 6 s each on one shared H100.", "r²SCAN relaxation and single point, in our DFT code, 5 runs (168 to 169 atoms): 243 to 685 s each on 8 vCPUs (AMD EPYC).", "single points in HSE06, DD-PBE0, HISS, with the search for lower states, in our DFT code, 4 runs (168 to 169 atoms): 40 to 179 s each on one H200.", "HSE06 relaxation and single point, in our DFT code, 4 runs (168 to 169 atoms): 22 to 83 s each on one H200.", "r²SCAN force constants by finite differences, in our DFT code, 3 runs (169 atoms): 336 to 1,600 s each on 8 vCPUs (AMD EPYC, Intel Xeon).", "the molecule H₂ in each method, in our DFT code (2 atoms): 55 s on one H200.", "rough r²SCAN relaxations of a search, in our DFT code, 27 runs (168 to 169 atoms): 257 to 2,058 s each on 4 vCPUs (AMD EPYC, Intel Xeon).", "single points in HSE06, DD-PBE0, HISS, with the search for lower states, in our DFT code (169 atoms): 66 s on one H100.", "HSE06 relaxation and single point, in our DFT code (169 atoms): 25 s on one H100.", "rough r²SCAN relaxations of a search, in our DFT code (168 atoms): 14 s on one H200.", "r²SCAN relaxation and single point, in our DFT code (168 atoms): 16 s on one H200.", "single points in r²SCAN, HSE06, DD-PBE0, HISS, with the search for lower states, in our DFT code (168 atoms): 138 s on one H200.", "single points in HSE06, with the search for lower states, in our DFT code (168 atoms): 42 s on one H200."]}